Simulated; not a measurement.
{"material": "amorphous SiO₂/largely crystalline HfO₂ with an oxide layer of 75% Ti and 25% Pr", "family": "dipole layers between amorphous silica and largely crystalline hafnia", "design": {"dopant": "Ti", "codopant": "Pr", "share": 25}, "added_cations_1e14_per_cm2": {"Pr": 1.81, "Ti": 5.44}, "method": "Learned potentials made this structure. NEP89 quenched the two films, and PET-MAD relaxed them, and then, with every mass set to 25 u, melted the middle of the stack at 5000 K, held it at 3200 K for 4.5 ps, cooled it to 1400 K in 9 ps and then to 100 K, and relaxed it. r²SCAN in our DFT code at 500 eV (PAW, Γ point, dipole correction) then relaxed it for up to 12 steps, towards 0.12 eV/Å. Atoms tagged 0 stayed where the potentials put them, and those tagged 2 moved as one body. The undoped stacks' and crystalline oxides' values were calculated beforehand in our DFT code, with the same PAW files. A threshold shift is the vacuum step of a blank, which is the same stack with a layer of HfO₂, less this stack's. The learned potential is poor for open 4f shells, so it melted La in place of Pr, and only the DFT relaxation tells the two apart. There Pr is trivalent, with its 4f electrons held in the core, so their levels are left out of the gap.", "check_against_measurements": "This method missed its check: for six elements, differences between mean shifts were 0.32 V off, where 0.25 was allowed and predicting no change gives 0.44. That supports a large change's direction, and not its size. The other quantities are unchecked. No measured shift was compared for Pr. Measured with Ti alone, in other stacks: about +0.25 V for 1 nm of its oxide (Maeng et al., Applied Physics Letters 96, 082905, 2010).", "limits": "There is no silicon channel, gate metal or fixed charge, and the layer was put at the interface by hand. The potentials have no explicit long-range electrostatics. PET-MAD's energies favour large dipoles more than r²SCAN's do, so it probably exaggerates differences between layers. The slab's free faces can set its gap. The melt's height is fixed by an assumed volume for each oxide, which the added thickness mostly repeats.", "note": "This is one small glass. Its step scatters from glass to glass by 0.6 to 1.2 V, depending on the layer, so only the mean of many is a prediction. A state's shares are as our DFT code divides it among the atoms, and another division would give other shares.", "caution": "Some of these results are doubtful; see the notes after them.", "zero_of_the_shifts": "The blank only adds HfO₂ to HfO₂, which should shift nothing, yet its vacuum step lies 0.26 ± 0.05 V from that of the stack with no layer, for an unknown cause. So the zero of these shifts is unsure by about that much, and those from the blank were mostly more negative than the measured ones. This layer's mean shift is negative from the blank and positive from the stack with no layer, so the calculation doesn't show which way it moves a threshold.", "threshold_shift_of_all_cells_V": {"mean": -0.144, "standard_error": 0.068, "cells": 127, "mean_from_the_stack_with_no_layer": 0.122}, "r2SCAN": {"vacuum_step_hafnia_less_silica_eV": -0.054, "slab_gap_eV": 2.756, "highest_filled_state_shares": {"O": 0.95, "Si": 0.0, "Hf": 0.05, "Ti": 0.0, "Pr": 0.0}, "lowest_empty_state_shares": {"O": 0.2, "Si": 0.01, "Hf": 0.02, "Ti": 0.77, "Pr": 0.0}, "threshold_shift_V": -1.539, "largest_force_left_eV_per_angstrom": 0.105, "dopants": {"Pr": {"effective_coordination_number": 3.79, "oxygen_bond_angstrom": 2.341, "share_of_its_oxygens_on_Si": 0.33, "share_of_its_oxygens_on_Hf": 0.56}, "Ti": {"effective_coordination_number": 4.37, "oxygen_bond_angstrom": 1.858, "share_of_its_oxygens_on_Si": 0.22, "share_of_its_oxygens_on_Hf": 0.7}}, "Si_O_Si_bridges": 42, "oxygens_on_one_Si": 12, "O_O_bonds": 0}, "structure_from_the_learned_potentials": {"cell_angstrom": [10.5, 10.5, 29.0], "elements": "O O O Si O Si O Si O O O Si Si O Si O Si O O Si O O O Si Si O O O Si Si O Si O Si O Si O Si O Si O O Si O Si O O O O Si O O O O O O O O O O Si O Si O Si O O O O O Si O O O O O Hf O Hf Hf Hf Hf O O O O Hf O O Hf O O Hf O O Hf O O Hf O O O Hf O O O O Hf O Hf Hf O O O Hf O Hf O Hf O Hf O O Hf O O O O O O O O O O Hf Hf O Hf O Hf O O Hf O O Ti O Ti Ti O O Pr O O O O Ti Pr Ti O O Ti O O O O O", "tags": "00010110010111000001011011011100011010101001101101001010110000110101000111112111221121212222221222112111212122122211121211122221211211212212211211111111111111111111111", "positions_angstrom": [[5.747, 2.725, 7.6], [1.735, 3.892, 5.632], [0.318, 4.396, 7.778], [6.11, 3.284, 9.063], [6.294, 5.914, 7.461], [2.691, 2.413, 12.789], [2.123, 4.292, 9.633], [0.259, 4.372, 6.151], [9.318, 0.576, 5.37], [3.922, 5.893, 14.795], [5.131, 6.697, 5.365], [9.569, 9.954, 10.777], [0.718, 4.956, 9.21], [1.837, 1.149, 12.315], [8.843, 1.992, 6.03], [10.344, 5.91, 5.748], [7.461, 5.685, 8.563], [9.013, 8.357, 6.01], [1.593, 8.544, 7.734], [6.421, 9.303, 11.134], [6.5, 4.325, 5.41], [6.427, 8.458, 12.496], [10.03, 10.228, 12.294], [5.953, 2.95, 6.012], [1.31, 8.13, 9.275], [2.226, 7.473, 15.892], [3.918, 0.04, 8.597], [9.985, 4.399, 10.081], [8.938, 5.079, 11.11], [4.168, 8.922, 8.972], [9.634, 3.344, 5.54], [9.035, 6.769, 6.212], [1.346, 0.962, 8.403], [0.667, 4.698, 13.156], [4.071, 2.497, 11.758], [6.416, 5.857, 5.831], [0.142, 8.889, 10.108], [2.049, 9.017, 6.252], [6.205, 2.076, 10.13], [10.226, 0.905, 8.433], [7.938, 6.088, 10.19], [4.352, 7.884, 7.704], [3.193, 3.701, 6.36], [0.955, 6.564, 9.322], [2.359, 5.961, 15.351], [0.735, 9.336, 5.394], [2.84, 8.461, 9.902], [1.468, 5.834, 13.978], [9.304, 1.963, 7.599], [5.537, 1.644, 11.53], [8.743, 6.346, 7.785], [9.842, 10.011, 7.707], [8.068, 4.039, 11.995], [4.4, 3.028, 5.447], [7.966, 9.583, 10.69], [3.531, 5.275, 6.841], [4.978, 4.265, 9.665], [3.158, 2.459, 14.304], [7.236, 1.981, 5.695], [2.794, 10.474, 6.359], [9.833, 9.723, 6.106], [7.792, 6.409, 5.257], [0.949, 10.475, 13.096], [6.548, 1.842, 12.753], [3.943, 6.858, 6.467], [9.732, 0.848, 9.958], [7.516, 4.09, 8.88], [10.097, 5.553, 12.238], [2.828, 7.73, 5.654], [3.059, 2.506, 7.482], [2.815, 0.906, 7.712], [5.497, 8.656, 9.905], [5.757, 8.822, 16.496], [0.331, 2.885, 17.395], [0.588, 0.627, 14.526], [0.003, 3.535, 14.042], [0.399, 5.642, 23.313], [8.99, 4.943, 16.483], [1.823, 4.111, 18.283], [10.303, 2.098, 15.544], [2.15, 8.306, 22.208], [7.398, 5.642, 23.313], [3.125, 2.513, 17.818], [6.27, 4.049, 14.201], [7.4, 6.895, 21.729], [5.853, 8.298, 19.946], [9.148, 8.306, 22.211], [6.687, 6.576, 14.799], [7.397, 4.171, 21.925], [5.646, 3.055, 22.215], [0.398, 9.421, 21.925], [9.147, 4.494, 23.74], [7.4, 0.39, 23.319], [7.396, 1.644, 21.737], [9.392, 2.712, 19.967], [0.399, 0.389, 23.319], [5.653, 9.743, 23.74], [2.148, 4.492, 23.743], [3.938, 1.934, 16.076], [4.6, 8.784, 14.346], [7.401, 9.423, 21.922], [7.748, 4.914, 19.193], [9.171, 3.776, 18.341], [9.578, 0.683, 16.894], [5.643, 1.687, 23.691], [8.756, 7.835, 15.436], [2.147, 6.935, 23.681], [0.474, 7.159, 19.452], [5.648, 6.937, 23.683], [3.897, 5.642, 23.311], [5.991, 4.036, 18.423], [3.895, 4.169, 21.923], [9.146, 9.741, 23.743], [9.15, 1.685, 23.691], [9.025, 9.161, 16.933], [9.135, 7.763, 20.152], [6.647, 8.598, 14.599], [2.146, 1.682, 23.694], [3.655, 8.84, 16.158], [5.646, 4.496, 23.737], [3.618, 1.608, 19.625], [7.498, 10.203, 17.938], [2.154, 0.337, 19.619], [2.146, 3.052, 22.218], [0.398, 6.894, 21.728], [3.899, 6.895, 21.728], [2.151, 9.74, 23.738], [6.34, 5.648, 17.001], [9.151, 6.935, 23.685], [5.782, 1.254, 15.92], [2.108, 8.082, 20.162], [0.398, 1.642, 21.736], [7.472, 2.724, 17.653], [4.021, 8.387, 18.114], [9.146, 3.054, 22.217], [3.865, 7.086, 19.596], [3.895, 1.643, 21.736], [5.651, 8.306, 22.209], [2.19, 3.107, 20.062], [3.901, 0.389, 23.318], [3.903, 9.422, 21.924], [4.928, 3.766, 16.607], [7.34, 6.799, 19.65], [0.398, 4.169, 21.926], [7.782, 10.125, 15.298], [7.978, 6.349, 16.308], [3.648, 5.903, 11.484], [7.569, 3.116, 13.515], [3.505, 4.375, 10.77], [5.316, 2.95, 19.922], [1.951, 3.833, 12.333], [0.076, 0.678, 19.53], [2.081, 4.768, 16.363], [1.828, 9.151, 13.086], [2.511, 5.893, 18.879], [5.417, 5.781, 19.451], [5.788, 9.414, 18.322], [3.586, 7.955, 12.509], [7.449, 1.123, 16.486], [4.955, 0.402, 18.616], [7.955, 7.537, 17.848], [5.467, 5.151, 15.424], [5.355, 0.047, 11.456], [0.073, 5.236, 18.842], [0.074, 8.622, 18.102], [3.063, 0.167, 16.188], [8.364, 2.242, 15.025]]}, "structure_after_r2SCAN": {"cell_angstrom": [10.5, 10.5, 29.0], "elements": "O O O Si O Si O Si O O O Si Si O Si O Si O O Si O O O Si Si O O O Si Si O Si O Si O Si O Si O Si O O Si O Si O O O O Si O O O O O O O O O O Si O Si O Si O O O O O Si O O O O O Hf O Hf Hf Hf Hf O O O O Hf O O Hf O O Hf O O Hf O O Hf O O O Hf O O O O Hf O Hf Hf O O O Hf O Hf O Hf O Hf O O Hf O O O O O O O O O O Hf Hf O Hf O Hf O O Hf O O Ti O Ti Ti O O Pr O O O O Ti Pr Ti O O Ti O O O O O", "tags": "00010110010111000001011011011100011010101001101101001010110000110101000111112111221121212222221222112111212122122211121211122221211211212212211211111111111111111111111", "positions_angstrom": [[5.747, 2.725, 7.6], [1.735, 3.892, 5.632], [0.318, 4.396, 7.778], [6.086, 3.33, 9.054], [6.294, 5.914, 7.461], [2.54, 2.638, 12.701], [2.121, 4.38, 9.57], [0.259, 4.372, 6.151], [9.318, 0.576, 5.37], [3.773, 6.357, 14.615], [5.131, 6.697, 5.365], [9.503, 10.005, 10.772], [0.684, 4.999, 9.204], [1.605, 1.412, 12.298], [8.843, 1.992, 6.03], [10.344, 5.91, 5.748], [7.461, 5.685, 8.563], [9.013, 8.357, 6.01], [1.593, 8.544, 7.734], [6.341, 9.404, 11.085], [6.5, 4.325, 5.41], [6.309, 8.609, 12.462], [9.911, 10.308, 12.289], [5.953, 2.95, 6.012], [1.268, 8.169, 9.283], [2.05, 7.885, 15.699], [3.918, 0.04, 8.597], [9.956, 4.45, 10.086], [8.883, 5.147, 11.085], [4.135, 8.924, 8.969], [9.634, 3.344, 5.54], [9.035, 6.769, 6.212], [1.346, 0.962, 8.403], [0.639, 4.946, 13.073], [3.918, 2.601, 11.654], [6.416, 5.857, 5.831], [0.097, 8.938, 10.11], [2.049, 9.017, 6.252], [6.143, 2.158, 10.148], [10.226, 0.905, 8.433], [7.88, 6.135, 10.156], [4.352, 7.884, 7.704], [3.193, 3.701, 6.36], [0.874, 6.613, 9.314], [2.212, 6.366, 15.201], [0.735, 9.336, 5.394], [2.801, 8.488, 9.908], [1.412, 6.19, 13.766], [9.304, 1.963, 7.599], [5.385, 1.74, 11.506], [8.743, 6.346, 7.785], [9.842, 10.011, 7.707], [8.009, 4.1, 11.956], [4.4, 3.028, 5.447], [7.897, 9.661, 10.644], [3.531, 5.275, 6.841], [4.982, 4.367, 9.598], [3.056, 2.776, 14.189], [7.236, 1.981, 5.695], [2.794, 10.474, 6.359], [9.833, 9.723, 6.106], [7.792, 6.409, 5.257], [0.796, 10.689, 13.101], [6.288, 2.002, 12.797], [3.943, 6.858, 6.467], [9.715, 0.886, 9.944], [7.516, 4.09, 8.88], [9.993, 5.718, 12.184], [2.828, 7.73, 5.654], [3.059, 2.506, 7.482], [2.815, 0.906, 7.712], [5.473, 8.695, 9.869], [5.539, 9.26, 16.392], [0.089, 3.344, 17.28], [0.343, 0.852, 14.502], [0.082, 3.815, 14.052], [0.099, 6.128, 23.18], [8.744, 5.374, 16.34], [1.583, 4.578, 18.144], [10.148, 2.417, 15.484], [1.85, 8.792, 22.075], [7.098, 6.128, 23.18], [2.89, 3.0, 17.688], [6.074, 4.424, 14.036], [7.099, 7.38, 21.596], [5.558, 8.799, 19.808], [8.848, 8.791, 22.078], [6.486, 6.984, 14.696], [7.096, 4.656, 21.792], [5.345, 3.541, 22.082], [0.097, 9.907, 21.792], [8.846, 4.98, 23.607], [7.099, 0.876, 23.186], [7.096, 2.13, 21.604], [9.108, 3.178, 19.832], [0.098, 0.875, 23.186], [5.352, 10.229, 23.607], [1.848, 4.978, 23.609], [3.76, 2.35, 16.0], [4.46, 9.255, 14.215], [7.101, 9.909, 21.788], [7.494, 5.402, 19.064], [8.927, 4.25, 18.229], [9.345, 1.122, 16.897], [5.343, 2.172, 23.558], [8.527, 8.279, 15.336], [1.846, 7.42, 23.547], [0.173, 7.621, 19.361], [5.348, 7.423, 23.549], [3.597, 6.128, 23.178], [5.733, 4.518, 18.324], [3.594, 4.655, 21.789], [8.846, 10.227, 23.61], [8.849, 2.17, 23.558], [8.77, 9.595, 16.847], [8.84, 8.26, 20.026], [6.489, 9.024, 14.528], [1.845, 2.168, 23.56], [3.446, 9.289, 15.992], [5.345, 4.982, 23.604], [3.333, 2.099, 19.505], [7.228, 10.664, 17.852], [1.921, 0.804, 19.499], [1.846, 3.538, 22.084], [0.098, 7.38, 21.594], [3.598, 7.381, 21.594], [1.85, 10.226, 23.605], [6.097, 6.1, 16.879], [8.85, 7.421, 23.552], [5.601, 1.704, 15.802], [1.818, 8.533, 20.025], [0.098, 2.128, 21.602], [7.225, 3.189, 17.544], [3.747, 8.878, 17.964], [8.846, 3.54, 22.083], [3.577, 7.578, 19.458], [3.595, 2.129, 21.602], [5.351, 8.792, 22.075], [1.904, 3.59, 19.922], [3.6, 0.875, 23.185], [3.602, 9.908, 21.791], [4.73, 4.202, 16.471], [7.046, 7.28, 19.53], [0.098, 4.655, 21.792], [7.588, 10.577, 15.233], [7.751, 6.785, 16.203], [3.675, 6.06, 11.374], [7.311, 3.341, 13.472], [3.507, 4.527, 10.699], [5.051, 3.442, 19.81], [1.877, 4.085, 12.218], [-0.203, 1.124, 19.428], [1.918, 5.184, 16.205], [1.755, 9.426, 13.088], [2.298, 6.35, 18.704], [5.152, 6.278, 19.308], [5.485, 9.905, 18.204], [3.443, 8.058, 12.595], [7.234, 1.577, 16.466], [4.679, 0.931, 18.427], [7.712, 7.987, 17.734], [5.302, 5.55, 15.284], [5.255, 0.144, 11.369], [-0.174, 5.712, 18.7], [-0.184, 9.107, 18.025], [2.846, 0.604, 16.062], [8.227, 2.662, 14.957]]}, "notes_on_the_results": {"known_limit": "Where our DFT code holds a lanthanide's 4f shell in the core, it uses pslibrary's PAW files with an added f projector. That projector was set by agreement with VASP, so a repeat in VASP isn't wholly independent. "}, "run_times": ["melt and quench of 2 cells with the learned potential PET-MAD, 64 runs (167 atoms): 2,218 to 6,392 s each on 4 vCPUs (AMD EPYC, Intel Xeon).", "r²SCAN relaxation in our DFT code, 128 runs (167 atoms): 130 to 1,013 s each on 16 vCPUs (AMD EPYC, Intel Xeon).", "HSE06 single point in our DFT code, 4 runs (167 atoms): 500 to 757 s each on 16 vCPUs (AMD EPYC)."]}